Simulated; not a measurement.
{"material": "amorphous Hf₆₉La₂₂Sc₉ oxide", "family": "amorphous high-κ oxides", "design": {"base": "Hf", "second": "La", "second_percent": 22, "third": "Sc", "third_percent": 9, "fourth": null, "fourth_percent": 0, "nitrogen": 0}, "nominal_atomic_percent": {"Hf": 24.25, "La": 7.73, "O": 64.85, "Sc": 3.16}, "method": "One cell of this glass, which learned potentials quenched from the melt and DFT then relaxed. One cell's values scatter about the glass's. Springs kept the hot anions from pairing. So fast a quench leaves more disorder than a real glass has, and the composition may really crystallise or unmix. VASP then calculated the cells in r²SCAN+rVV10 at one k-point, without spin. A cell counts as relaxed if no force is over 0.15 eV/Å. A learned potential proposes how the ions follow a strain or a field, and directions in which it slides are pinned. That can leave one cell's modulus a fifth too high. The moduli are Voigt's averages, an upper bound. Neighbours are counted within 1.32 times the cation's usual distance to its three nearest anions, and their means are over the cations. The mean bond length averages each kind of bond's median. The formation energy is from the elements' crystals and molecules, whose runs had their own cutoff and k-meshes, with no correction. The electrons' responses are plain r²SCAN's. The spectrum is of independent electrons on a finer mesh, with the empty bands raised by HSE06's shift. Tauc's line is fitted where α is 30,000 to 200,000 per cm, and no gap is given where it ends well below the cells' lowest transitions. The index is at 633 nm, from ε∞ in a finite field, with that spectrum's dispersion.", "check_against_measurements": {"summary": "Against measurements on dense films and bulk glasses of oxides and oxynitrides, this method's mean error, and its root-mean-square error in a change, were: density 1% low and 5% (45 cases); Young's modulus 18% low and 21% (29 cases); index 1% high and 3% (34 cases); dielectric constant κ 3% low and 37% (76 cases); Tauc gap 13% low and 23% (31 cases, and 1 with no value). Over amorphous materials of all sorts, they were 1% high and 2% for 50 bond lengths, and 1% high and 13% for 53 coordination numbers. No formation energy or thermal conductivity was compared.", "properties": {"density": {"bar": "met", "least_change_taken_as_resolved": "12%"}, "Young's modulus": {"bar": "missed, with an error in a change of 21% (23% among films), against a bar of 11% and 64% for predicting no change", "least_change_taken_as_resolved": "26%"}, "refractive index": {"bar": "missed, with an error in a change of 4.1% among films, against a bar of 3.5% and 19% for predicting no change", "least_change_taken_as_resolved": "7%"}, "dielectric constant κ": {"bar": "missed, with an error in a change of 37% (45% among films), against a bar of 15% and 90% for predicting no change", "least_change_taken_as_resolved": "57%"}, "Tauc gap": {"bar": "missed, with an error in a change of 23%, against a bar of 9% and 39% for predicting no change", "least_change_taken_as_resolved": "26%"}, "mean bond length": {"bar": "missed, with an error in a change of 2.7% among films, against a bar of 2% and 22% for predicting no change", "least_change_taken_as_resolved": "4%"}, "mean coordination number": {"bar": "missed, with an error in a change of 13% (15% among films), against a bar of 10% and 69% for predicting no change", "least_change_taken_as_resolved": "17%"}}}, "atoms_in_the_cell": {"Hf": 24, "La": 7, "O": 63, "Sc": 3}, "density_g_per_cm3": 8.607, "youngs_modulus_gpa": 147.692, "mean_coordination": 6.647, "mean_bond_length_angstrom": 2.222, "formation_energy_ev_per_atom": -3.787, "static_dielectric_constant": 20.746, "refractive_index": 2.112, "tauc_gap_ev": 5.466, "bulk_modulus_gpa": 135.01, "shear_modulus_gpa": 56.043, "electronic_dielectric_constant": 4.333, "hse06_gap_between_levels_at_gamma_ev": 5.119, "failures": [], "structure_from_the_learned_potential": {"cubic_cell_side_angstrom": 10.758, "positions_angstrom": {"Hf": [[1.784, 8.229, 0.537], [9.532, 2.296, 0.251], [4.767, 6.739, 4.459], [7.163, 4.171, 6.053], [9.236, 6.865, 4.655], [1.806, 6.083, 3.1], [3.753, 0.116, 9.752], [4.785, 9.709, 6.93], [7.632, 10.46, 0.251], [4.117, 6.537, 7.858], [10.358, 0.68, 5.081], [7.178, 7.728, 2.283], [5.436, 8.241, 10.279], [7.239, 1.783, 3.197], [7.58, 9.766, 4.928], [10.11, 9.681, 2.352], [1.793, 1.261, 1.988], [2.033, 4.479, 6.363], [5.084, 2.444, 0.907], [0.152, 10.377, 8.521], [8.187, 8.365, 7.929], [0.359, 7.019, 8.448], [4.433, 3.072, 7.8], [10.324, 3.279, 7.815]], "La": [[1.735, 8.537, 5.608], [10.027, 3.782, 3.74], [4.46, 10.042, 2.968], [7.107, 5.232, 9.458], [7.612, 1.173, 7.941], [9.655, 6.322, 0.74], [1.802, 4.254, 10.529]], "O": [[8.908, 5.164, 5.549], [1.631, 4.267, 4.373], [7.784, 1.687, 10.182], [6.434, 7.545, 8.545], [10.349, 2.572, 5.895], [8.74, 0.307, 3.643], [4.481, 2.188, 9.662], [0.471, 4.994, 1.976], [4.086, 8.981, 8.636], [5.638, 4.878, 7.704], [0.988, 0.099, 6.581], [3.346, 3.474, 1.463], [7.861, 2.901, 4.692], [6.087, 8.485, 4.048], [4.022, 0.815, 7.604], [5.988, 10.273, 9.709], [0.536, 8.771, 9.789], [3.605, 3.052, 5.86], [5.426, 6.772, 2.431], [2.998, 7.825, 3.742], [6.727, 9.864, 6.89], [8.163, 7.927, 5.982], [2.966, 1.404, 3.688], [1.339, 10.106, 1.637], [1.872, 0.201, 9.353], [1.683, 2.755, 7.488], [0.829, 2.312, 0.616], [9.063, 6.802, 8.923], [8.702, 9.93, 9.12], [2.2, 7.295, 7.729], [9.52, 0.36, 0.956], [3.175, 4.689, 8.273], [3.413, 5.835, 5.912], [3.64, 9.064, 0.345], [3.516, 10.177, 5.425], [7.006, 6.889, 0.354], [3.669, 0.827, 0.999], [3.711, 5.284, 3.309], [0.406, 5.157, 7.461], [5.815, 4.211, 0.374], [8.699, 8.753, 1.095], [10.415, 8.605, 7.371], [8.907, 10.758, 6.25], [0.46, 6.716, 4.608], [6.174, 9.21, 1.276], [8.549, 6.158, 2.867], [6.459, 0.964, 1.469], [6.136, 5.435, 4.972], [5.48, 2.831, 2.952], [0.916, 6.401, 10.264], [4.689, 7.822, 6.293], [8.659, 8.588, 3.586], [10.049, 4.007, 9.943], [0.295, 1.599, 3.333], [10.083, 1.49, 8.772], [0.373, 7.789, 1.965], [6.191, 0.347, 4.272], [0.262, 9.711, 4.222], [4.46, 6.467, 9.969], [2.675, 6.475, 1.251], [8.642, 2.906, 1.942], [6.094, 2.523, 6.847], [8.326, 3.662, 7.763]], "Sc": [[3.698, 3.32, 3.769], [4.495, 5.521, 1.288], [2.67, 1.192, 6.088]]}}, "structure_relaxed_by_dft": {"cubic_cell_side_angstrom": 10.728, "positions_angstrom": {"Hf": [[1.775, 8.229, 0.52], [9.489, 2.298, 0.26], [4.737, 6.714, 4.426], [7.087, 4.129, 6.015], [9.2, 6.853, 4.638], [1.804, 6.057, 3.051], [3.766, 0.081, 9.7], [4.841, 9.6, 6.932], [7.626, 10.443, 0.245], [4.11, 6.536, 7.838], [10.39, 0.768, 5.075], [7.187, 7.717, 2.286], [5.444, 8.202, 10.269], [7.228, 1.788, 3.204], [7.628, 9.768, 4.915], [10.133, 9.689, 2.347], [1.862, 1.353, 1.956], [1.933, 4.476, 6.384], [5.02, 2.387, 0.966], [0.14, 10.394, 8.487], [8.175, 8.355, 7.922], [0.352, 7.048, 8.428], [4.376, 3.036, 7.786], [10.25, 3.361, 7.875]], "La": [[1.707, 8.465, 5.585], [10.018, 3.816, 3.729], [4.455, 9.908, 2.914], [7.058, 5.181, 9.422], [7.555, 1.186, 7.925], [9.648, 6.316, 0.713], [1.81, 4.166, 10.361]], "O": [[8.788, 5.157, 5.508], [1.673, 4.277, 4.326], [7.728, 1.704, 10.168], [6.439, 7.53, 8.542], [10.6, 2.686, 5.927], [8.772, 0.335, 3.631], [4.398, 2.167, 9.648], [0.444, 4.977, 1.958], [4.099, 8.868, 8.607], [5.617, 4.863, 7.634], [1.08, 0.159, 6.545], [3.166, 3.197, 1.606], [7.917, 2.794, 4.767], [6.158, 8.409, 4.079], [4.038, 0.738, 7.548], [5.962, 10.243, 9.652], [0.481, 8.771, 9.782], [3.367, 2.973, 5.964], [5.291, 6.983, 2.366], [2.978, 7.779, 3.721], [6.77, 9.827, 6.879], [8.194, 7.933, 5.979], [3.027, 1.327, 3.739], [1.371, 10.119, 1.616], [1.884, 0.148, 9.3], [1.514, 3.048, 8.054], [0.804, 2.266, 0.536], [9.039, 6.794, 8.912], [8.669, 9.921, 9.114], [2.195, 7.317, 7.696], [9.49, 0.37, 0.954], [3.196, 4.72, 8.19], [3.291, 5.844, 5.849], [3.657, 9.005, 0.33], [3.619, 9.979, 5.365], [6.956, 6.814, 0.4], [3.699, 0.731, 0.989], [3.738, 5.257, 3.201], [0.289, 5.275, 7.353], [5.664, 4.166, 0.352], [8.695, 8.727, 1.105], [10.396, 8.644, 7.348], [8.933, 0.096, 6.246], [0.437, 6.663, 4.57], [6.207, 9.212, 1.251], [8.493, 6.142, 2.859], [6.444, 0.971, 1.478], [5.971, 5.243, 4.836], [5.464, 2.837, 2.97], [0.949, 6.384, 10.209], [4.798, 7.709, 6.277], [8.693, 8.584, 3.578], [9.922, 4.06, 9.942], [0.352, 1.651, 3.305], [9.985, 1.506, 8.749], [0.406, 7.777, 1.971], [6.202, 0.31, 4.244], [0.302, 9.756, 4.226], [4.472, 6.426, 9.928], [2.672, 6.464, 1.217], [8.62, 2.891, 1.973], [5.982, 2.489, 6.759], [8.2, 3.645, 7.751]], "Sc": [[3.666, 3.344, 3.797], [4.515, 5.611, 1.254], [2.808, 0.996, 5.857]]}}, "run_times": ["melt and quench on the learned potential PET-MAD-S 1.6 (with VASP's single points, to correct its pressure), 6 runs (97 to 102 atoms): 8,238 to 12,761 s each on 4 vCPUs (AMD EPYC).", "r²SCAN+rVV10 relaxation in VASP, 6 runs (97 to 102 atoms): 386 to 6,298 s each on 16 vCPUs (AMD EPYC, Intel Xeon).", "r²SCAN response to a field in VASP, 4 runs (97 to 102 atoms): 2,990 to 4,053 s each on 16 vCPUs (AMD EPYC).", "r²SCAN+rVV10 force constants in VASP, 4 runs (97 to 102 atoms): 875 to 2,659 s each on 16 vCPUs (AMD EPYC).", "r²SCAN+rVV10 elastic constants in VASP, 6 runs (97 to 102 atoms): 1,626 to 3,434 s each on 16 vCPUs (AMD EPYC).", "HSE06 levels in VASP, 4 runs (97 to 102 atoms): 336 to 433 s each on 16 vCPUs (AMD EPYC, Intel Xeon).", "r²SCAN optical spectrum in VASP, 4 runs (97 to 102 atoms): 1,298 to 1,555 s each on 16 vCPUs (AMD EPYC)."]}